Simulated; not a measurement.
{"material": "amorphous TeO₂", "defect": "interstitial N", "method": "These results are calculated by density functional theory, in the hybrid HSE06 unless a key names another functional. The film is modelled by 6 periodic cells, with no surface, which were chosen from 8 for a low energy and a wide gap. First the learned potential PET-MAD-S 1.6 quenched them from the melt at about 50 K/ps, with springs to keep hot anions from pairing. r²SCAN then aged each by keeping whichever of over 100 local disturbances lowered it, and r²SCAN+rVV10 relaxed it to zero stress. Plain r²SCAN then relaxed its atoms once more. Each site is a random hollow of a cell. The film only relaxes about the defect, and isn't melted or annealed with it, so an impurity that was there during growth may be bonded otherwise. The search can move the defect by a bond or more, and to another place at each charge. Our plane-wave PAW DFT code relaxed each charge at fixed volume and spin, first in r²SCAN (500 eV) from distorted starts and from the neighbouring charges' structures, and then in HSE06 (450 eV) from the best of those, at Γ. Spin–orbit coupling and zero-point motion are left out. Charged cells have Kumagai and Oba's correction, and vertical levels that of Gake et al., both in our own code, with the film's dielectric constants from perturbation theory in r²SCAN, at Γ in one to three of its cells.", "known_error": "In our tests, mostly on vacancies, H and main-group guests in oxides and nitrides, a site's thermodynamic level in HSE06 moved by 0.05 eV in VASP at the same structures (root mean square), by 0.2 in a cell four times as large, and by 0.2 with 60% more starts, which moved a mean of six sites by 0.1. Most hardly moved, and a few by 1 eV or more. Those starts moved HSE06's vertical levels by 0.4 eV, and formation energies in both HSE06 and r²SCAN by 0.2, apart from two sites in Si₃N₄. Where we compared them, HSE06's gaps of such cells lay from about 1.5 eV under measured ones (SiO₂ and AlN) to about 1 over (Nb₂O₅), so whether a level near an edge is in a real film's gap isn't settled.", "check_against_measurements": "In HSE06, eleven vertical levels in amorphous oxides were 0.9 eV from measured absorption, photoemission and detrapping energies (root mean square), which misses our bar of 0.6, though an absorption also has the attraction that these leave out. The error in a change was 1.2 eV, against 2.1 for predicting none. HSE06's thermodynamic levels in two silicate glasses failed against redox potentials in melts: under 80% of pairs were in order, and changes were worse than predicting none. A melt compensates each charge and these cells don't, and the errors follow the defect's charge, by about 1 eV for each unit.", "definitions": "A level is the Fermi level at which two relaxed charges are equal in energy, whatever barrier lies between them. A vertical level keeps the atoms of its first charge, and has no attraction between electron and hole. Each method's edges are its own highest filled and lowest empty levels of the same cell with nothing added. They can be tail states, and they and the film's own traps can lie on the miscoordinated atoms that a fast quench leaves. U is the level at which a charge gains an electron less that at which it loses one. It is given only at sites where every carrier is on or beside the defect, so its mean needn't be the difference of the mean levels. A carrier counts as spread if under about half of it lies in a sphere of 15 atoms' volume. So small a cell can't hold a shallow, hydrogen-like state. A state with no unpaired electron is spin-restricted. Each method has its own state of each charge, which is the lowest that it found, except that one with a spread carrier has to be 0.7 eV lower to count, and one with a carrier trapped elsewhere 0.5 eV. Charges that weren't tried can be lower, as the film itself can trap further carriers. A bond is any contact within 0.45 Å of the covalent radii's sum that no third atom bridges at over 80°. Formation energies have the Fermi level at the method's own valence edge, and exchange atoms with N₂ molecules. They leave out what the glass itself gained, where undoing the defect shows a gain. An atom's spin or share is that in its Voronoi cell.", "charges_tried": ["+1", "0", "−1", "−2", "−3"], "site": "5 of 6", "place_angstrom": [4.34, 4.29, 5.27], "the_host_cells_atoms_by_number_of_bonds_in_r2scan": {"O": {"1": 1, "2": 65, "3": 2}, "Te": {"3": 4, "4": 25, "5": 5}}, "structure_before_relaxing_made_from_the_r2scan_host": {"lattice_angstrom": [[12.574, 0.032, -0.291], [0.032, 11.665, -0.038], [-0.258, -0.028, 11.181]], "positions_angstrom": {"O1": [0.52, 10.68, 10.92], "O2": [9.91, 9.44, 11.04], "O3": [12.0, 6.35, 7.0], "O4": [8.89, 9.52, 8.34], "O5": [4.93, 3.18, 3.25], "O6": [6.46, -0.12, 7.55], "O7": [4.6, 9.56, 8.52], "O8": [0.68, 1.21, 1.85], "O9": [9.01, 0.64, 2.84], "O10": [11.09, 11.69, 1.12], "O11": [9.61, 11.72, 9.86], "O12": [6.36, 7.55, 6.19], "O13": [-0.22, 10.76, 5.29], "O14": [4.66, 12.08, 9.46], "O15": [1.42, 6.63, 9.07], "O16": [10.98, 7.54, 3.97], "O17": [11.36, 1.47, 5.53], "O18": [5.61, 6.87, 1.09], "O19": [7.03, 4.69, 2.58], "O20": [1.68, 0.6, 4.21], "O21": [7.21, 0.38, 4.92], "O22": [8.12, 9.42, 5.86], "O23": [4.59, 0.65, 3.87], "O24": [3.28, 0.11, 6.55], "O25": [2.53, 8.53, 4.22], "O26": [6.28, 4.88, 5.24], "O27": [0.02, 3.37, 7.54], "O28": [4.79, 9.3, 2.68], "O29": [5.61, 9.98, 0.07], "O30": [5.69, 5.47, 7.79], "O31": [7.09, 2.93, 7.93], "O32": [1.32, 0.84, 9.11], "O33": [3.72, 7.37, 7.41], "O34": [8.34, 7.42, 3.87], "O35": [7.58, 5.13, 9.59], "O36": [7.89, 8.66, 1.48], "O37": [6.65, 11.11, 2.4], "O38": [5.49, 1.29, 0.87], "O39": [0.52, 7.61, 2.52], "O40": [2.51, 8.98, 1.06], "O41": [3.1, 2.18, 10.62], "O42": [5.11, 4.01, 11.7], "O43": [0.84, 6.34, 4.96], "O44": [9.68, 4.63, 2.77], "O45": [0.65, 10.22, 2.67], "O46": [10.0, 9.7, 2.61], "O47": [5.34, 10.16, 5.55], "O48": [10.81, 9.16, 6.41], "O49": [1.93, 9.74, 8.71], "O50": [10.05, 4.81, 7.82], "O51": [2.04, 5.76, 11.63], "O52": [7.14, 1.06, 10.08], "O53": [2.51, 4.11, 2.59], "O54": [10.71, 2.78, 1.19], "O55": [10.77, 4.08, 5.16], "O56": [1.33, 8.16, 6.81], "O57": [4.98, 7.26, 4.18], "O58": [8.3, 6.22, 0.66], "O59": [10.3, 7.45, 8.75], "O60": [10.53, 5.27, -0.52], "O61": [3.19, 4.52, 9.29], "O62": [9.31, 2.81, 9.74], "O63": [8.18, 2.91, 4.42], "O64": [10.93, 11.56, 7.61], "O65": [2.87, 2.57, 7.71], "O66": [3.0, 2.61, 5.1], "O67": [12.52, 3.76, 3.04], "O68": [0.62, 3.38, 0.46], "Te69": [6.67, 8.85, 4.73], "Te70": [9.38, 10.82, 1.13], "Te71": [9.65, 7.74, 2.56], "Te72": [0.66, 9.06, 1.11], "Te73": [5.09, 2.16, 10.44], "Te74": [8.06, 4.77, 4.2], "Te75": [10.74, 3.15, 3.32], "Te76": [2.0, 1.42, 6.29], "Te77": [3.09, 9.16, 7.18], "Te78": [2.12, -0.57, 10.08], "Te79": [0.92, 4.69, 1.84], "Te80": [2.96, 6.22, 10.08], "Te81": [5.95, 10.69, 9.18], "Te82": [5.45, 0.39, 5.89], "Te83": [9.3, 8.22, 6.93], "Te84": [7.28, 1.23, 3.2], "Te85": [7.06, 7.59, 0.18], "Te86": [10.67, 11.23, 5.78], "Te87": [1.27, 6.26, 6.94], "Te88": [11.96, 1.75, 0.25], "Te89": [10.88, 2.98, 6.72], "Te90": [5.0, 6.13, 6.02], "Te91": [8.67, 4.44, 11.09], "Te92": [3.6, 7.85, 2.86], "Te93": [8.45, 1.45, 8.8], "Te94": [0.02, 11.86, 3.44], "Te95": [11.26, 5.83, 8.82], "Te96": [3.37, 2.03, 3.28], "Te97": [0.31, 8.09, 4.4], "Te98": [7.46, 4.74, 7.73], "Te99": [5.14, 4.82, 2.17], "Te100": [10.5, 10.14, 9.27], "Te101": [1.91, 2.93, 9.31], "Te102": [4.96, 10.93, 1.55], "N103": [4.34, 4.29, 5.27]}}, "gap_in_hse06_ev": 3.88, "gap_in_r2scan_ev": 3.06, "levels": [{"charges": "+1/0", "above_valence_edge_in_hse06_ev": 1.68, "below_conduction_edge_in_hse06_ev": 2.2, "above_valence_edge_in_r2scan_ev": 1.27}, {"charges": "0/−1", "above_valence_edge_in_hse06_ev": 1.78, "below_conduction_edge_in_hse06_ev": 2.1, "above_valence_edge_in_r2scan_ev": 1.06, "notes_on_hse06": ["Here neither charge is the lowest anywhere in the gap."]}, {"charges": "−1/−2", "above_valence_edge_in_hse06_ev": 2.32, "below_conduction_edge_in_hse06_ev": 1.56, "above_valence_edge_in_r2scan_ev": 1.79, "notes_on_hse06": ["Here neither charge is the lowest anywhere in the gap."]}, {"charges": "−2/−3", "above_valence_edge_in_hse06_ev": 0.88, "below_conduction_edge_in_hse06_ev": 2.99, "above_valence_edge_in_r2scan_ev": 0.6}, {"charges": "−1/−3", "above_valence_edge_in_hse06_ev": 1.6, "below_conduction_edge_in_hse06_ev": 2.28, "above_valence_edge_in_r2scan_ev": 1.2}, {"charges": "+1/−3", "above_valence_edge_in_hse06_ev": 1.67, "below_conduction_edge_in_hse06_ev": 2.21, "above_valence_edge_in_r2scan_ev": 1.18}], "vertical_levels": [{"from_charge": "+1", "to_charge": "0", "above_valence_edge_in_hse06_ev": 3.26, "below_conduction_edge_in_hse06_ev": 0.62}, {"from_charge": "0", "to_charge": "+1", "above_valence_edge_in_hse06_ev": 0.03, "below_conduction_edge_in_hse06_ev": 3.85}, {"from_charge": "0", "to_charge": "−1", "above_valence_edge_in_hse06_ev": 3.65, "below_conduction_edge_in_hse06_ev": 0.23}, {"from_charge": "−1", "to_charge": "−2", "above_valence_edge_in_hse06_ev": 4.05, "below_conduction_edge_in_hse06_ev": -0.17, "notes_on_hse06": ["Here it lies within the conduction band."]}, {"from_charge": "−2", "to_charge": "−1", "above_valence_edge_in_hse06_ev": 0.68, "below_conduction_edge_in_hse06_ev": 3.2}, {"from_charge": "−2", "to_charge": "−3", "above_valence_edge_in_hse06_ev": 2.74, "below_conduction_edge_in_hse06_ev": 1.14}], "u_by_charge_in_hse06_ev": {"0": 0.1, "−1": 0.54, "−2": -1.44}, "gained_by_the_glass_itself_in_hse06_ev": 0.37, "gained_by_the_glass_itself_in_r2scan_ev": 0.32, "states_in_hse06": [{"charge": "+1", "unpaired_electrons": 0, "carriers": "on or beside the defect", "lowest_of_the_charges_tried_at_fermi_levels": "below 1.67 eV", "formation_energy_in_hse06_ev": 1.63, "formation_energy_in_r2scan_ev": 1.89, "correction_included_in_hse06_ev": 0.11, "bonds_of_the_added_N": "O at 1.14, Te at 2.34 Å", "new_bonds_between_anions": ["O7–N103 at 1.14 Å"], "unpaired_electrons_tried_in_either_method": [0, 2], "starts": {"HSE06": 1, "r²SCAN": 24}, "largest_force_ev_per_angstrom": 0.035, "relaxed_positions_of_atoms_that_moved_over_0.15_angstrom": {"O1": [0.37, 10.45, 10.76], "O3": [12.18, 6.4, 6.97], "O4": [8.77, 9.46, 8.47], "O5": [4.98, 3.38, 3.21], "O6": [6.38, 0.04, 7.58], "O7": [4.19, 9.22, 7.62], "O8": [0.75, 0.98, 1.93], "O9": [8.98, 0.78, 2.72], "O12": [6.22, 7.76, 5.96], "O13": [-0.12, 10.71, 5.56], "O14": [4.45, 12.18, 9.44], "O15": [0.55, 7.37, 10.84], "O16": [11.24, 7.82, 3.87], "O18": [5.79, 6.76, 0.85], "O19": [7.11, 4.95, 2.56], "O21": [7.28, 0.5, 4.84], "O22": [8.08, 9.62, 5.99], "O23": [4.7, 0.88, 3.9], "O24": [3.51, 0.2, 6.46], "O25": [2.73, 8.29, 4.1], "O27": [-0.12, 3.27, 7.71], "O28": [4.91, 9.22, 2.57], "O29": [5.64, 10.24, 0.02], "O30": [5.64, 5.54, 7.66], "O31": [6.9, 2.85, 8.01], "O32": [1.29, 1.17, 10.04], "O33": [2.09, 8.95, 9.13], "O34": [8.57, 7.65, 4.07], "O38": [5.18, 1.35, 0.89], "O39": [0.79, 7.43, 2.5], "O41": [3.3, 3.0, 10.52], "O42": [5.65, 3.88, 11.67], "O43": [0.89, 6.16, 4.84], "O45": [0.66, 10.01, 2.95], "O46": [9.92, 9.83, 2.67], "O47": [5.47, 10.41, 5.41], "O49": [1.39, 11.1, 8.12], "O51": [2.19, 5.38, 11.72], "O52": [7.08, 0.53, 10.02], "O53": [2.51, 4.17, 2.83], "O54": [10.83, 2.76, 1.27], "O56": [2.19, 7.28, 6.97], "O57": [5.01, 6.79, 3.77], "O58": [8.57, 6.35, 0.49], "O59": [10.25, 7.38, 8.63], "O60": [10.56, 5.07, -0.73], "O61": [1.72, 5.55, 8.98], "O62": [8.96, 2.64, 9.87], "O64": [10.69, 11.54, 7.61], "O65": [2.71, 2.47, 7.88], "O68": [0.77, 3.22, 0.64], "Te69": [6.8, 9.18, 4.71], "Te71": [9.74, 7.89, 2.66], "Te72": [0.6, 8.87, 1.04], "Te73": [5.07, 2.32, 10.51], "Te74": [8.19, 4.83, 4.14], "Te77": [1.31, 9.16, 7.39], "Te78": [1.95, -0.74, 9.96], "Te80": [2.27, 6.67, 10.36], "Te81": [5.83, 10.94, 9.22], "Te82": [5.47, 0.63, 5.83], "Te85": [7.25, 7.66, 0.13], "Te87": [1.25, 5.68, 6.71], "Te88": [12.05, 1.65, 0.37], "Te90": [5.06, 6.24, 5.69], "Te92": [3.68, 7.8, 2.6], "Te93": [8.38, 1.3, 8.76], "Te94": [0.16, 11.69, 3.55], "Te96": [3.43, 2.26, 3.31], "Te97": [0.61, 8.0, 4.31], "Te98": [7.29, 4.64, 7.7], "Te99": [5.29, 4.92, 1.96], "Te101": [1.71, 2.9, 9.42], "N103": [3.54, 9.19, 6.68]}}, {"charge": "0", "unpaired_electrons": 1, "carriers": "on or beside the defect", "formation_energy_in_hse06_ev": 3.31, "formation_energy_in_r2scan_ev": 3.16, "bonds_of_the_added_N": "O at 1.30, Te at 2.03 Å", "new_bonds_between_anions": ["O56–N103 at 1.30 Å"], "atoms_with_most_spin": [{"atom": "N103", "spin": 0.64}, {"atom": "O56", "spin": 0.3, "from_the_added_atom_angstrom": 1.3, "bonds": "N at 1.30, Te at 2.25 Å"}], "unpaired_electrons_tried_in_either_method": [1, 3], "starts": {"HSE06": 1, "r²SCAN": 37}, "largest_force_ev_per_angstrom": 0.029, "relaxed_positions_of_atoms_that_moved_over_0.15_angstrom": {"O1": [0.25, 10.5, 10.68], "O3": [12.14, 6.36, 6.93], "O5": [4.98, 3.33, 3.19], "O7": [4.52, 9.81, 8.2], "O8": [0.69, 0.99, 1.88], "O9": [8.95, 0.73, 2.71], "O12": [6.17, 7.68, 6.04], "O13": [-0.12, 10.71, 5.49], "O15": [0.54, 7.38, 10.86], "O16": [11.19, 7.77, 3.86], "O18": [5.72, 6.78, 0.87], "O19": [7.09, 4.93, 2.56], "O22": [8.06, 9.55, 5.95], "O23": [4.71, 0.84, 3.9], "O24": [3.46, 0.19, 6.38], "O25": [2.72, 8.29, 4.21], "O27": [-0.12, 3.31, 7.75], "O30": [5.64, 5.5, 7.66], "O32": [1.03, 1.22, 9.93], "O33": [2.13, 9.15, 9.14], "O34": [8.52, 7.58, 4.03], "O39": [0.79, 7.48, 2.54], "O40": [2.42, 9.11, 1.06], "O41": [3.23, 2.62, 10.65], "O42": [5.62, 3.87, 11.65], "O43": [0.84, 6.16, 4.84], "O45": [0.66, 10.05, 2.94], "O46": [9.89, 9.79, 2.65], "O47": [5.41, 10.34, 5.45], "O49": [1.86, 11.31, 8.14], "O51": [2.2, 5.33, 11.59], "O52": [7.08, 0.88, 10.02], "O53": [2.5, 4.13, 2.75], "O56": [3.29, 7.51, 7.29], "O57": [5.02, 6.84, 3.84], "O58": [8.47, 6.32, 0.49], "O59": [10.28, 7.39, 8.62], "O60": [10.56, 5.18, -0.69], "O61": [1.73, 5.67, 8.88], "O62": [9.16, 2.76, 9.77], "O65": [2.74, 2.48, 7.91], "O68": [0.69, 3.23, 0.57], "Te69": [6.72, 9.06, 4.74], "Te72": [0.59, 8.87, 1.1], "Te77": [2.79, 9.7, 7.42], "Te78": [1.88, -0.65, 10.09], "Te80": [2.26, 6.72, 10.33], "Te81": [5.89, 10.81, 9.13], "Te82": [5.51, 0.56, 5.82], "Te87": [1.19, 5.6, 6.69], "Te88": [11.96, 1.62, 0.35], "Te90": [5.02, 6.14, 5.76], "Te92": [3.68, 7.78, 2.73], "Te94": [0.12, 11.72, 3.56], "Te96": [3.44, 2.22, 3.31], "Te97": [0.55, 8.02, 4.39], "Te99": [5.28, 4.88, 1.92], "Te101": [1.73, 2.9, 9.49], "N103": [2.07, 7.42, 6.83]}}, {"charge": "−1", "unpaired_electrons": 0, "carriers": "on or beside the defect", "formation_energy_in_hse06_ev": 5.09, "formation_energy_in_r2scan_ev": 4.22, "correction_included_in_hse06_ev": 0.0, "bonds_of_the_added_N": "Te at 2.00, Te at 2.02, Te at 2.11 Å", "trapped_pairs": [{"what": "two holes, on a Te that five or six short bonds show to be hexavalent", "mainly_on": [{"atom": "Te97", "from_the_added_atom_angstrom": 2.0, "bonds": "O at 1.87, O at 1.90, O at 1.91, O at 1.98, O at 1.99, N at 2.02 Å"}]}], "other_minima": [{"uncorrected_energy_over_this_in_hse06_ev": 0.28, "unpaired_electrons": 0}], "unpaired_electrons_tried_in_either_method": [0, 2], "starts": {"HSE06": 2, "r²SCAN": 36}, "largest_force_ev_per_angstrom": 0.032, "relaxed_positions_of_atoms_that_moved_over_0.15_angstrom": {"O1": [0.35, 10.61, 10.37], "O3": [11.85, 6.22, 6.59], "O4": [8.71, 9.33, 8.51], "O5": [5.02, 3.39, 3.26], "O6": [6.28, 0.09, 7.62], "O7": [4.39, 9.67, 8.36], "O8": [0.8, 0.77, 1.96], "O9": [8.91, 0.84, 2.56], "O11": [9.45, 11.67, 9.86], "O12": [6.13, 7.8, 5.83], "O13": [-0.13, 10.64, 5.6], "O14": [4.55, 12.13, 9.55], "O15": [0.4, 7.79, 10.66], "O16": [11.47, 8.37, 3.88], "O17": [11.39, 1.3, 5.59], "O18": [5.9, 6.71, 0.81], "O19": [7.13, 5.0, 2.66], "O20": [1.78, 0.68, 4.51], "O21": [7.27, 0.23, 4.74], "O22": [7.95, 9.67, 6.16], "O23": [4.59, 0.86, 3.92], "O24": [3.62, 0.47, 6.67], "O25": [2.73, 8.07, 3.94], "O26": [6.55, 5.03, 5.4], "O27": [-0.17, 3.24, 7.71], "O29": [5.48, 10.02, 0.01], "O30": [5.67, 5.69, 7.71], "O32": [1.48, 1.3, 10.25], "O33": [1.82, 9.19, 8.51], "O34": [8.8, 7.86, 4.27], "O36": [7.97, 8.51, 1.71], "O38": [5.28, 1.23, 0.86], "O39": [0.73, 7.64, 2.2], "O40": [2.52, 9.29, 0.82], "O41": [3.43, 3.11, 10.88], "O42": [6.04, 3.59, 11.82], "O43": [0.62, 6.23, 4.41], "O44": [9.75, 4.39, 2.75], "O45": [1.01, 9.94, 3.35], "O46": [9.87, 9.96, 2.65], "O47": [5.31, 10.44, 5.52], "O48": [10.63, 9.12, 6.54], "O49": [1.42, 11.76, 7.86], "O50": [9.98, 4.66, 7.61], "O51": [1.88, 5.54, 11.13], "O52": [7.13, 1.2, 10.25], "O53": [2.53, 4.55, 2.63], "O54": [11.02, 2.72, 1.21], "O55": [10.81, 3.86, 5.11], "O56": [3.58, 7.43, 7.01], "O57": [4.95, 6.61, 3.6], "O58": [8.72, 6.26, 0.61], "O59": [10.21, 7.27, 8.49], "O60": [10.69, 5.15, -0.8], "O61": [1.39, 6.29, 8.52], "O64": [10.59, 11.51, 7.62], "O65": [2.87, 2.62, 8.21], "O66": [3.24, 2.86, 5.33], "O68": [0.95, 3.17, 0.69], "Te69": [6.74, 9.37, 4.77], "Te71": [9.81, 8.04, 2.75], "Te72": [0.69, 9.2, 0.83], "Te74": [8.22, 4.72, 4.18], "Te75": [10.88, 2.97, 3.24], "Te76": [2.12, 1.63, 6.72], "Te77": [2.8, 9.12, 6.88], "Te78": [1.94, -0.6, 9.55], "Te80": [2.09, 7.04, 10.07], "Te81": [5.69, 10.68, 9.14], "Te82": [5.45, 0.68, 5.95], "Te83": [9.1, 8.19, 6.98], "Te85": [7.43, 7.57, 0.19], "Te87": [1.07, 6.16, 6.38], "Te88": [12.2, 1.49, 0.38], "Te89": [10.78, 2.83, 6.7], "Te90": [5.06, 6.21, 5.85], "Te91": [8.85, 4.43, 10.98], "Te92": [3.87, 7.64, 2.47], "Te94": [0.24, 11.64, 3.85], "Te95": [11.26, 5.71, 8.48], "Te96": [3.42, 2.31, 3.54], "Te97": [0.75, 8.1, 4.05], "Te99": [5.41, 4.72, 1.87], "Te100": [10.33, 10.08, 9.26], "Te101": [1.86, 3.1, 9.88], "N103": [1.15, 8.13, 6.03]}}, {"charge": "−2", "unpaired_electrons": 1, "carriers": "on or beside the defect", "formation_energy_in_hse06_ev": 7.41, "formation_energy_in_r2scan_ev": 6.01, "correction_included_in_hse06_ev": 0.09, "bonds_of_the_added_N": "Te at 1.97, Te at 2.06, Te at 2.18 Å", "atoms_with_most_spin": [{"atom": "N103", "spin": 0.26}, {"atom": "Te97", "spin": 0.25, "from_the_added_atom_angstrom": 2.2, "bonds": "O at 1.91, O at 1.95, O at 2.00, O at 2.10, N at 2.18, O at 2.43 Å"}, {"atom": "O16", "spin": 0.11, "from_the_added_atom_angstrom": 3.3, "bonds": "Te at 1.95, Te at 1.97 Å"}, {"atom": "O45", "spin": 0.1, "from_the_added_atom_angstrom": 4.1, "bonds": "Te at 1.87, Te at 2.21, Te at 2.43 Å"}], "unpaired_electrons_tried_in_either_method": [1], "starts": {"HSE06": 2, "r²SCAN": 31}, "largest_force_ev_per_angstrom": 0.036, "relaxed_positions_of_atoms_that_moved_over_0.15_angstrom": {"O1": [0.21, 10.63, 10.35], "O3": [11.92, 6.12, 6.73], "O4": [8.75, 9.36, 8.46], "O5": [5.0, 3.35, 3.29], "O6": [6.32, 0.03, 7.61], "O8": [0.76, 1.0, 1.84], "O9": [8.94, 0.76, 2.63], "O12": [6.17, 7.71, 5.99], "O13": [-0.18, 10.59, 5.37], "O15": [0.41, 7.61, 10.77], "O16": [11.25, 7.99, 3.96], "O17": [11.46, 1.31, 5.59], "O18": [5.78, 6.78, 0.89], "O19": [7.09, 5.0, 2.71], "O20": [1.8, 0.63, 4.34], "O21": [7.27, 0.28, 4.77], "O22": [8.0, 9.6, 6.06], "O23": [4.63, 0.8, 3.89], "O24": [3.61, 0.33, 6.58], "O25": [2.71, 8.26, 4.12], "O26": [6.5, 4.97, 5.44], "O27": [-0.09, 3.2, 7.74], "O32": [1.16, 1.36, 10.0], "O33": [1.95, 9.11, 8.77], "O34": [8.6, 7.72, 4.13], "O38": [5.35, 1.23, 0.86], "O39": [0.69, 7.61, 2.36], "O40": [2.43, 9.2, 0.87], "O41": [3.31, 2.82, 10.79], "O42": [5.84, 3.72, 11.8], "O43": [0.75, 6.25, 4.61], "O45": [0.81, 10.13, 2.94], "O46": [9.94, 9.85, 2.62], "O47": [5.36, 10.36, 5.52], "O48": [10.66, 9.11, 6.49], "O49": [1.47, 11.53, 7.81], "O50": [10.01, 4.63, 7.71], "O51": [2.01, 5.49, 11.35], "O53": [2.52, 4.37, 2.61], "O54": [10.87, 2.77, 1.21], "O55": [10.86, 3.89, 5.17], "O56": [3.65, 7.37, 7.13], "O57": [4.94, 6.76, 3.8], "O58": [8.55, 6.26, 0.61], "O59": [10.24, 7.28, 8.53], "O60": [10.61, 5.2, -0.7], "O61": [1.51, 6.14, 8.71], "O64": [10.72, 11.49, 7.59], "O65": [2.83, 2.5, 8.09], "O66": [3.17, 2.74, 5.29], "O68": [0.77, 3.28, 0.51], "Te69": [6.71, 9.17, 4.78], "Te71": [9.74, 7.93, 2.7], "Te75": [10.85, 3.05, 3.26], "Te76": [2.1, 1.45, 6.61], "Te77": [2.82, 9.06, 7.05], "Te78": [1.81, -0.62, 9.62], "Te80": [2.14, 7.0, 10.24], "Te81": [5.76, 10.68, 9.17], "Te82": [5.49, 0.6, 5.91], "Te83": [9.15, 8.19, 6.98], "Te85": [7.27, 7.59, 0.17], "Te87": [1.16, 6.09, 6.57], "Te88": [12.05, 1.62, 0.29], "Te89": [10.85, 2.81, 6.73], "Te92": [3.76, 7.71, 2.66], "Te94": [0.21, 11.78, 3.58], "Te95": [11.26, 5.7, 8.59], "Te96": [3.41, 2.22, 3.49], "Te97": [0.62, 8.12, 4.29], "Te99": [5.33, 4.76, 1.97], "Te101": [1.81, 3.06, 9.67], "N103": [1.15, 8.05, 6.4]}}, {"charge": "−3", "unpaired_electrons": 0, "lowest_of_the_charges_tried_at_fermi_levels": "above 1.67 eV", "formation_energy_in_hse06_ev": 8.29, "formation_energy_in_r2scan_ev": 6.61, "correction_included_in_hse06_ev": 0.1, "bonds_of_the_added_N": "Te at 1.90, Te at 1.94, Te at 2.52 Å", "unpaired_electrons_tried_in_either_method": [0], "starts": {"HSE06": 1, "r²SCAN": 16}, "largest_force_ev_per_angstrom": 0.028, "relaxed_positions_of_atoms_that_moved_over_0.15_angstrom": {"O1": [0.33, 10.5, 10.49], "O3": [12.11, 6.25, 6.93], "O5": [4.94, 3.26, 3.39], "O7": [4.8, 9.53, 8.37], "O8": [0.72, 1.01, 1.79], "O9": [9.0, 0.66, 2.67], "O15": [0.58, 7.5, 10.9], "O19": [6.95, 4.97, 2.94], "O21": [7.29, 0.35, 4.79], "O24": [3.6, 0.2, 6.55], "O26": [6.82, 4.67, 5.73], "O27": [0.01, 3.25, 7.75], "O29": [5.49, 10.09, 0.0], "O31": [7.28, 3.03, 7.83], "O32": [0.97, 1.32, 9.87], "O33": [2.31, 9.12, 9.07], "O34": [8.42, 7.51, 3.96], "O35": [7.44, 4.91, 9.73], "O40": [2.43, 9.16, 1.12], "O41": [3.2, 2.51, 10.74], "O42": [5.45, 3.92, 11.88], "O43": [0.96, 6.41, 4.86], "O44": [9.85, 4.62, 2.76], "O45": [0.59, 10.16, 2.87], "O49": [1.56, 11.33, 7.91], "O51": [2.23, 5.39, 11.49], "O52": [7.15, 1.29, 10.12], "O55": [10.94, 4.01, 5.19], "O57": [4.91, 7.45, 4.22], "O59": [10.3, 7.41, 8.57], "O60": [10.47, 5.35, -0.64], "O61": [1.69, 6.04, 8.91], "O63": [8.35, 2.87, 4.28], "O64": [10.77, 11.55, 7.61], "O65": [2.8, 2.4, 8.04], "O66": [3.08, 2.6, 5.3], "Te74": [8.2, 4.72, 4.35], "Te76": [2.1, 1.3, 6.58], "Te78": [1.89, -0.6, 9.75], "Te80": [2.32, 6.93, 10.42], "Te87": [1.38, 6.19, 6.82], "Te88": [11.98, 1.59, 0.27], "Te90": [4.96, 6.31, 6.16], "Te94": [0.13, 11.83, 3.54], "Te96": [3.37, 2.09, 3.5], "Te98": [7.47, 4.89, 7.75], "Te101": [1.75, 2.98, 9.59], "N103": [3.64, 7.23, 7.17]}}]}